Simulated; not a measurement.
{"formula": "AgAuCl4", "space_group": "C2/c", "property": "point defect", "of": {"defect": "interstitial Li"}, "method": {"name": "r²SCAN+rVV10 supercell at one k-point, searched from several starting structures in PBEsol, corrected for its size, and set against HSE06's band edges", "program": "VASP 6.6.1, with our DFT code for the band edges and the permittivity, and pydefect 0.10.1 for the correction"}, "notes": ["Charges from +1 to −1 were calculated, in a supercell of 60 atoms whose images lie 11.8 Å apart. There, at one mean-value k-point, away from Γ, VASP relaxed seven defect structures with PBEsol, and then, with r²SCAN+rVV10, the best at each charge that the defect held. A relaxation stops, often at its first step in the second functional, once it is predicted to gain under 4 meV more in the first or 8 meV in the second, and that gain is counted. One that runs out of steps may have up to 50 meV left. The size correction (after Kumagai and Oba) uses a static permittivity of 5.8 to 8.4 by axis.", "Only its likeliest places were calculated, so a lower one may have been missed. Only the nearest neighbours are listed, so longer bonds may be left out.", "The remaining notes are on the crystal's structure and ground state.", "r²SCAN+rVV10 puts Cu's and Ag's filled d levels too high, so such a compound's gap is typically 1 to 2 eV too narrow, and can close."], "caution": "Some of these results are doubtful; see the notes after them.", "values": {"host_band_gap_eV": 1.77, "stable_charges": [1, 0], "further_charges_may_be_stable": true, "transition_levels": [{"charges": "+1/0", "above_valence_band_eV": null, "below_conduction_band_eV": null}], "formation_energy_with_fermi_level_at_valence_band_top_eV": {"+1": -0.4, "0": null, "-1": 2.79}, "formation_energy_with_fermi_level_in_mid_gap_eV": 0.49, "growth_for_these_energies": {"chemical_potentials_from_elements_at_0_K_eV": {"Li": -3.55}, "in_equilibrium_with": ["elemental Au", "solid AgCl from the Materials Project", "solid LiCl from the Materials Project"]}, "unpaired_electrons": {"+1": 0, "0": 1}}, "structure": {"cell": {"a": 12.405, "b": 4.024, "c": 13.041, "beta": 117.84}, "sites": [["Ag", "4e", 0, 0.4836, 0.25], ["Au", "4a", 0, 0, 0], ["Cl", "8f", 0.1206, 0.016, 0.4087], ["Cl", "8f", 0.1404, 0.3197, 0.6502]], "relaxed_in": "r²SCAN+rVV10", "starting_structure": "a measured one from the Crystallography Open Database"}, "ground_state": {"method": "r²SCAN+rVV10", "program": "our DFT code", "energy_above_hull_meV_per_atom": 0, "magnetic_order": "none"}, "notes_on_the_results": {"notes": ["Aligned by the mean electrostatic potential, HSE06's valence-band top lies 0.74 eV below r²SCAN+rVV10's, and its conduction-band bottom 0.36 eV above r²SCAN+rVV10's, whose gap is 0.67 eV with the supercell's settings. These values leave out spin–orbit coupling, which widens the ground state's gap by 0.03 eV. Unless it is said below, a deep level stays put while those edges move, so its depth changes by that edge's shift.", "It isn't known whether the defect can turn negative.", "At a charge of +1, it has 6 Cl at 2.35 to 2.75 Å. At a charge of 0 the defect has the localised electron. 39% of its orbital is on one Au, with 50% in all on four Cl nearby. The Au's 4 bonds to Cl, of 2.29 to 2.32 Å, lengthen by 0.09 Å.", "At a charge of −1 it or the atoms near it can rearrange, but the best such structure that was found misses being stable by 0.36 eV where it comes nearest: it has 4 Cl at 2.28 to 2.43 Å.", "By these energies the crystal can't form from Cl₂ at 1000 K and 1 bar (−1.20 eV for Cl), so the growth that needs the least of that gas is taken, whether or not it is the best. From its element at 0 K, whatever else that would form, it costs 3.55 eV less.", "The following capture's numbers are only for information, and aren't settled, since the energy of one of its two charges isn't. At a charge of 0 the defect can capture a hole from the valence-band top, which frees 1.05 eV. The atoms then move, by 4.5 amu^½ Å in mass-weighted distance, and give 0.40 eV to phonons, so the emission peaks at 0.65 eV. Of that relaxation, 0.11 eV is the correction for the cell's size, mostly for the ions' polarisation beyond it. The motion and its forces are only those within the cell. By the forces that set off that motion, the phonons' mean energy is 28 meV, and so the Huang–Rhys factor is 14. That makes the band 0.25 eV wide at half its height in the cold, and 0.35 eV at 300 K. The two states' parabolas cross 0.26 eV up, which is the classical barrier to capture without light. Any error in HSE06's gap passes into these energies.", "At a charge of 0 the electron is loosely trapped. In our tests such ones came out up to 1.1 eV deeper than in HSE06, so that charge's energy and levels aren't settled.", "These numbers aren't settled, and are only for information. With the Fermi level at the valence-band top, the formation energy came out at 0.65 eV at a charge of 0. A localised carrier's energy is from an orbital of the distorted cell without it, and moves with its band edge from r²SCAN to HSE06. Counted from the valence-band top, the runs put the level (+1/0) at 1.05 eV.", "With the Fermi level less than 0.40 eV above the valence-band top its energy is below zero, so it would form until it had pushed the Fermi level back."], "on_the_method": {"known_error": "This sort of defect wasn't checked systematically, but donors' levels deeper than 0.1 eV were 0.4 eV from measured ones on average, and anion vacancies' 0.6 eV; formation energies were 0.5 eV off for Schottky and Frenkel pairs, nearly all in halides, and a like calculation of neutral oxygen vacancies was 0.8 eV off."}}, "run_times": {"this_property": ["Our DFT code, r²SCAN single point, 2 runs (12 atoms): 18 s (36 k-points) and 40 s (162 k-points) on 4 vCPUs (AMD EPYC).", "Our DFT code, r²SCAN single point with band energies (12 atoms, 108 k-points, bands at 146 k-points): 13 s on 16 vCPUs (AMD EPYC).", "Our DFT code, r²SCAN single point with band energies (12 atoms, 108 k-points, bands at 5 k-points): 27 s on 4 vCPUs (AMD EPYC).", "Our DFT code, HSE06 single point with band energies (12 atoms, 64 k-points, bands at 1 k-point): 3.6 min on 16 vCPUs (Intel Xeon).", "Our DFT code, r²SCAN single point with band energies (12 atoms, 100 k-points, bands at 4 k-points): 12 s on 4 vCPUs (Intel Xeon).", "Our DFT code, r²SCAN DFPT Γ-point phonons, permittivity and Born charges with their ground state (12 atoms, 162 k-points, further k-points of its own for the field's response): 90 s on 16 vCPUs (Intel Xeon).", "pydefect, finite-size charge corrections, 12 runs: 2 to 3 s each on 4 vCPUs, summing to 31 s.", "Its runs, timed or not, include those on the perfect crystal, and any on an element, but not those behind its hull of competing phases."]}}